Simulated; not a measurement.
{"material": "amorphous Si₈₃Mg₁₇ oxynitride with 67% N", "nominal_atomic_percent": {"Mg": 7.17, "N": 38.74, "O": 19.08, "Si": 35.01}, "how_its_cells_were_made": "The learned potential PET-MAD-S 1.6 cooled 6 melts of about 98 atoms (starting temperature 3600 to 4300 K) at 79 to 96 K/ps, with its pressure corrected to DFT's, to 45% of their starting temperature, and then to 300 K in a few ps. VASP, in r²SCAN+rVV10 without spin, then relaxed each glass's atoms and volume at 0 K. Springs kept the hot anions from pairing. So fast a quench leaves more disorder than a real glass has, and the composition may really crystallise or unmix.", "cell": "Number 1 of 6. One cell's values scatter about the glass's.", "atoms_in_the_cell": {"Mg": 7, "N": 38, "O": 18, "Si": 34}, "structure": {"method": "A learned potential's quench, last relaxed in r²SCAN+rVV10 by our DFT code.", "cubic_cell_side_angstrom": 10.321, "positions_angstrom": {"Mg": [[4.03, 6.79, 8.5], [5.99, 0.11, 5.01], [9.46, 5.84, 5.39], [3.12, 3.42, 1.67], [2.66, 9.68, 5.25], [8.28, 0.61, 7.22], [1.53, 7.3, 6.77]], "N": [[4.08, 10.13, 9.44], [5.1, 1.24, 3.67], [10.29, 6.05, 7.39], [4.25, 2.45, 8.73], [6.13, 8.49, 4.05], [5.16, 5.13, 7.74], [7.46, 1.75, 2.13], [1.16, 3.62, 0.83], [8.83, 7.35, 9.84], [4.33, 1.72, 1.27], [7.47, 2.44, 7.49], [7.98, 4.9, 8.44], [1.2, 9.18, 9.6], [5.64, 3.88, 2.48], [3.37, 7.61, 0.11], [2.61, 5.56, 7.49], [8.03, 7.67, 2.16], [10.03, 1.69, 3.86], [2.25, 1.01, 7.48], [2.41, 5.84, 2.21], [3.32, 7.93, 4.23], [0.54, 1.26, 9.41], [4.64, 0.41, 6.62], [3.41, 5.24, 4.88], [1.21, 3.7, 5.78], [5.04, 6.86, 2.14], [8.75, 10.12, 0.31], [4.32, 4.93, 0.21], [6.26, 3.51, 9.91], [0.64, 3.46, 8.38], [4.26, 9.41, 2.02], [0.91, 6.66, 4.59], [3.78, 3.16, 6.14], [5.42, 8.12, 7.6], [8.77, 2.63, 10.11], [6.23, 8.38, 0.21], [7.71, 6.9, 7.12], [2.45, 0.53, 3.61]], "O": [[7.47, 1.9, 4.87], [0.29, 9.33, 3.47], [0.67, 0.61, 1.53], [8.18, 10.06, 3.62], [2.93, 8.79, 7.67], [2.43, 3.14, 3.4], [9.04, 3.75, 5.42], [9.87, 5.66, 1.7], [0.44, 8.04, 1.31], [6.81, 4.59, 5.84], [6.96, 5.72, 0.79], [7.78, 9.3, 8.38], [7.38, 9.61, 6.11], [6.46, 0.93, 10.04], [1.26, 6.18, 10.14], [8.91, 7.77, 4.66], [0.84, 8.94, 5.94], [10.07, 1.54, 6.58]], "Si": [[4.56, 8.92, 0.44], [4.69, 8.17, 3.27], [9.36, 7.13, 1.2], [3.87, 0.63, 2.69], [3.76, 6.24, 1.2], [2.34, 10.06, 8.68], [2.51, 6.46, 4.0], [3.81, 1.81, 7.15], [6.56, 7.15, 1.41], [7.74, 8.5, 3.68], [1.09, 4.73, 7.35], [1.05, 5.22, 1.22], [10.29, 2.65, 5.27], [7.83, 8.81, 9.93], [4.86, 1.4, 10.0], [8.34, 1.33, 3.54], [0.14, 10.3, 0.14], [7.57, 3.14, 5.97], [5.96, 4.46, 0.99], [0.2, 2.9, 9.99], [2.71, 3.65, 4.83], [7.7, 3.31, 8.95], [3.85, 4.87, 6.51], [1.59, 7.75, 0.15], [5.75, 2.23, 2.51], [4.52, 9.47, 7.68], [7.0, 8.44, 7.15], [0.82, 1.86, 7.83], [6.82, 5.42, 7.27], [0.21, 8.22, 4.61], [7.88, 1.31, 0.54], [4.85, 4.03, 9.11], [8.9, 6.34, 8.35], [0.87, 0.5, 3.14]]}}, "density": {"method": "The volume that VASP's r²SCAN+rVV10 gave after the learned potential's quench.", "known_error": "It was 4% from the measured density (root mean square) in 45 oxide glasses and dense films.", "g_per_cm3": 2.94}, "thermal_conductivity": {"method": "Calculated by the harmonic theory of Allen and Feldman, in r²SCAN+rVV10 without spin, by our plane-wave PAW DFT code. That relaxed the cell's atoms again at its volume, to 0.003 eV/Å, and found its force constants by perturbation theory, at 500 eV and Γ. They were interpolated to 4×4×4 wavevectors, with the long-ranged forces of the Born charges. A mode's diffusivity sums its couplings to the others by the heat flux, and we gave that sum's delta function a Gaussian's standard deviation of 1.7 meV, which is four spacings of the lower half of the modes. The modes have Bose–Einstein statistics, and the structure is frozen at every temperature. Anharmonicity, the long free paths of sound waves, any electrons' heat and a film's interfaces are left out.", "known_error": "It usually reads low, and it failed its check on films. For about 55 bulk oxide glasses at room temperature, it gave a median 0.8 of the measured value, and 0.65 to 1.1 for eight in ten. About a quarter of those were measured as diffusivities, which we multiplied by our own heat capacities. For 19 oxide and nitride films the median was 0.8 too, but that range was 0.5 to 1.6, and it predicted the changes between one laboratory's films no better than assuming none. In–Zn and In–Ga–Zn oxides read 0.45 to 0.75, and no oxide of Hf or Zr could be checked. Other temperatures are nearly unchecked, and the cold values can be much lower still, as Si₃N₄'s was at 100 K.", "cautions": ["Some of these results are doubtful; see the notes after them."], "at_300_k_w_per_m_k": 1.25, "along_x_y_and_z_at_300_k_w_per_m_k": [1.34, 1.33, 1.09], "by_temperature_w_per_m_k": {"100 K": 0.485, "150 K": 0.763, "200 K": 0.975, "250 K": 1.13, "300 K": 1.25, "400 K": 1.42, "500 K": 1.52, "600 K": 1.58}, "notes_on_the_results": {"cautions": ["In this cell, halving or doubling the Gaussian changes the value at 100 K by 12%."]}}, "dielectric_response": {"method": "Perturbation theory in r²SCAN+rVV10 by our DFT code, on a shifted 2×2×2 mesh, with the ions' part from the harmonic modes at Γ. One soft mode can dominate that part in a cell.", "known_error": "These weren't themselves checked against measurements. In 356 oxide cells both constants were a median 2% above those of a method in VASP, whose static constant erred by about 25% against measured oxides. That one was 1.6 to 1.8 times too high for five of nine films with much La or Zr, and only 0.4 to 0.6 of the four highest measured constants, those of Nb₂O₅, SrTa₂O₆, LaLuO₃ and a bismuth borate.", "electronic_dielectric_constant": 3.57, "static_dielectric_constant": 8.79, "mean_born_charges_e": {"Mg": 2.13, "N": -2.33, "O": -1.94, "Si": 3.19}}, "run_times": ["r²SCAN+rVV10 relaxation, perturbation theory with a field and Allen–Feldman sums in our DFT code (97 atoms): 412 s on 16 vCPUs (AMD EPYC)."]}